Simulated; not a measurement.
{"material": "Hf0.5Zr0.5O2 with Sn on 6.25% of the cation sites and uncompensated vacancies on 3.12% of the O sites, stress-free", "series": ["Hf0.5Zr0.5O2 with 2 Sn on cation sites and n uncompensated anion vacancies, in a cell of 32 formula units, stress-free: the number n changes", "Hf0.5Zr0.5O2 with 2 X on cation sites and 2 uncompensated anion vacancies, in a cell of 32 formula units, stress-free: the element X changes", "Fluorite oxides with 2 Sn on cation sites and 2 uncompensated anion vacancies, in a cell of 32 formula units, stress-free: the host changes"], "method": "Plane-wave PAW DFT in our DFT code, with static nuclei, in a neutral periodic cell of 32 formula units, Hf15Zr15Sn2O62. Structures were searched with the learned potential PET-MAD, which also proposed the steps, and relaxed on r²SCAN+rVV10's forces at the k-point (¼, ¼, ¼). Values in r²SCAN, PBEsol and LDA are each relaxed again in that functional, on its own lattice, and HSE06's are single points on the r²SCAN+rVV10 structures. Energies, gaps and charges are taken on four k-points that include Γ, after a search for lower electronic states, which also tries spin in the main method, and in the others if the gap is narrow. A gap is between the last filled and the first empty level there, a defect's included. The smooth cutoff is centred at 570 eV, or 510 eV in HSE06. The cell's edges are free and its angles held. The polar phase's long axis is a, its polar and spacer layers alternate along b, and its polar axis is c. Space groups are those of the pure oxides. The starting state was tested for a plateau by relaxing its atoms further, towards 0.001 eV/Å, and then its cell if they moved, and any fall of over 0.5 meV per formula unit was kept. The reversed states and any minimum on a route weren't tested so. The cations are in one fixed quasi-random arrangement. Coordinations are Hoppe's effective ones, with their weighted bond lengths. The dopants' and vacancies' sites aren't searched again in the reversed state, so it can differ in energy. Uniform reversal is a climbing elastic band on which the rows of anions along c are held in step, as is the ions' net shift along a and b. The atoms are otherwise free. A barrier is its top over the starting state. That top wasn't tested for a second unstable direction, so a lower way may lie beside it. The polarisation is half the charge that a reversal moves along c, by Berry phases. Those phases, and the images' and the reversed state's energies, are at (¼, ¼, ¼). The steepest slope is the field along c at which the band's own path would run downhill throughout. Nothing is relaxed in a field, so it only estimates the intrinsic coercive field. Real films switch by nuclei and moving walls, at lower fields. The free path holds no atoms, and its barrier depends on the cell's size. It was searched with PET-MAD, on which its way between the saddles rests. The other methods have only the saddle that is highest in the main one.", "known_errors": ["The checks against measurements give mean differences, for r²SCAN+rVV10 unless another method is named. Our marks were set beforehand. A value's is in brackets, and changes between compositions or stresses have to be within 50% of their size, with 80% going the right way.", "The polarisation by the tetragonal route, against spontaneous ones inferred from Y-doped HfO2 films: 12% off on 3 values (mark 20%). This met our marks.", "That polarisation, against √3 times the remanent one of (111) HfO2 films with Ce, Y or Zr: 2.1 times as large on 5 values (mark 20%); the changes are 46% off; 2 of 2 go the right way. This missed our marks. A remanent value counts only the part of a film that is polar and switches.", "The steepest slope of a uniform reversal's energy against its polarisation, on the route where it's least, against the coercive fields along c of (111) HfO2 films with Ce, Y or Zr: 7.7 times as large on 5 values (mark 50%). This missed our marks. Films switch by nuclei and moving walls.", "Barriers have no measured values. Other dopants weren't checked, nor the effects of vacancies or strain.", "VASP's r²SCAN+rVV10 differs by 4% on 22 barriers (of 74 meV per formula unit on average).", "In undoped crystals, on 24 barriers (of 106 meV per formula unit on average), the differences from the RPA are 5% for r²SCAN+rVV10, 7% for r²SCAN, 5% for PBEsol, 9% for LDA and 12% for HSE06.", "The free path is searched twice, the second time harder, and the lower sound one is kept. ", "Our DFT code warns that the Berry phases' mesh is coarse, but 2×2×4 k-points changed 15 polarisations by 0.3% at most.", "Another quasi-random arrangement of the dopants changed 48 uniform barriers by 11% on average, and 37 meV per formula unit at most."], "starting_state": {"r²SCAN+rVV10": {"a_b_c_A": [5.272, 5.023, 5.081], "volume_per_cation_site_A3": 33.63, "by_element": {"Sn": {"coordination": 4.8, "bond_A": 2.269, "bader_charge_e": 1.45}, "Hf": {"coordination": 6.6, "bond_A": 2.125, "bader_charge_e": 2.72}, "Zr": {"coordination": 6.6, "bond_A": 2.139, "bader_charge_e": 2.68}, "O": {"coordination": 3.3, "bond_A": 2.135, "bader_charge_e": -1.35}}, "mean_anion_shifts_from_fluorite_A": {"tetragonal_along_a": 0.356, "polar_along_c": 0.275, "antipolar_along_c": 0.283}}, "gap_eV": {"r²SCAN+rVV10": 2.86, "HSE06": 3.51}}, "uniform_reversal": {"by the tetragonal structure": {"motion": "The threefold oxygens go back through their fluorite sites, and the same layers end polar.", "barrier_meV_per_formula_unit": {"r²SCAN+rVV10": 64.4, "r²SCAN": 61.3, "PBEsol": 62.3, "LDA": 63.1, "HSE06": 59.9}, "polarisation_uC_per_cm2": {"r²SCAN+rVV10": 44.0, "r²SCAN": 41.6, "PBEsol": 44.8, "LDA": 47.2}, "steepest_slope_as_a_field_there_and_back_MV_per_cm": {"r²SCAN+rVV10": [11.1, 4.7], "r²SCAN": [10.8, 3.9], "PBEsol": [11.7, 5.6], "LDA": [11.7, 7.3]}, "reversed_state's_energy_meV_per_formula_unit": {"r²SCAN+rVV10": 59.5, "r²SCAN": 57.0, "PBEsol": 56.6, "LDA": 58.4}, "r²SCAN+rVV10": {"tetragonal_minimum": "a distorted one, in which only 53% of the Hf and Zr that could have eight bonds keep them", "anions'_mean_travel_against_the_cations_A": 0.469, "effective_charge_of_an_anion_over_that_travel_e": -2.03, "images": {"charge_switched_uC_per_cm2": [0.0, 5.4, 11.6, 18.4, 25.9, 35.4, 43.7, 50.9, 60.3, 68.9, 76.7, 82.4, 88.0], "energy_meV_per_formula_unit": [0.0, 6.4, 20.6, 32.6, 36.4, 31.1, 25.1, 31.0, 46.2, 59.6, 64.4, 62.3, 59.5], "largest_force_left_eV_per_A": 0.08}}, "top": {"r²SCAN+rVV10": {"a_b_c_A": [5.256, 5.072, 5.071], "volume_per_cation_site_A3": 33.8, "by_element": {"Sn": {"coordination": 4.4, "bond_A": 2.194, "bader_charge_e": 1.45}, "Hf": {"coordination": 6.2, "bond_A": 2.115, "bader_charge_e": 2.72}, "Zr": {"coordination": 6.3, "bond_A": 2.132, "bader_charge_e": 2.68}, "O": {"coordination": 3.2, "bond_A": 2.128, "bader_charge_e": -1.35}}, "mean_anion_shifts_from_fluorite_A": {"tetragonal_along_a": 0.33, "polar_along_c": -0.129, "antipolar_along_c": -0.123}}, "gap_eV": {"r²SCAN+rVV10": 3.0, "HSE06": 3.73}}}, "with the layers changing roles": {"motion": "The spacer layers turn polar as the polar ones turn into spacers. Halfway is the Pbcn structure, or the tetragonal one where the antipolar shift vanishes.", "barrier_meV_per_formula_unit": {"r²SCAN+rVV10": 68.1, "r²SCAN": 63.6, "PBEsol": 64.1, "LDA": 64.7, "HSE06": 62.0}, "polarisation_uC_per_cm2": {"r²SCAN+rVV10": 48.6, "r²SCAN": 45.9, "PBEsol": 49.2, "LDA": 51.9}, "steepest_slope_as_a_field_there_and_back_MV_per_cm": {"r²SCAN+rVV10": [11.6, 7.0], "r²SCAN": [11.6, 6.0], "PBEsol": [11.3, 5.4], "LDA": [11.3, 6.0]}, "reversed_state's_energy_meV_per_formula_unit": {"r²SCAN+rVV10": 42.5, "r²SCAN": 40.6, "PBEsol": 42.0, "LDA": 44.9}, "antipolar_shift_near_halfway_A": {"r²SCAN+rVV10": 0.04, "r²SCAN": 0.06, "PBEsol": 0.04, "LDA": 0.03}, "r²SCAN+rVV10": {"anions'_mean_travel_against_the_cations_A": 0.535, "effective_charge_of_an_anion_over_that_travel_e": -1.97, "images": {"charge_switched_uC_per_cm2": [0.0, 2.3, 5.2, 9.3, 14.0, 20.1, 27.0, 35.5, 46.3, 56.9, 64.5, 70.4, 78.0, 84.7, 91.2, 97.2], "energy_meV_per_formula_unit": [0.0, 1.1, 4.7, 13.7, 24.9, 37.8, 45.9, 49.7, 51.1, 58.0, 65.6, 68.0, 64.5, 56.8, 47.4, 42.5], "largest_force_left_eV_per_A": 0.06}}, "top": {"r²SCAN+rVV10": {"a_b_c_A": [5.253, 5.077, 5.084], "volume_per_cation_site_A3": 33.89, "by_element": {"Sn": {"coordination": 5.1, "bond_A": 2.262, "bader_charge_e": 1.48}, "Hf": {"coordination": 6.1, "bond_A": 2.112, "bader_charge_e": 2.72}, "Zr": {"coordination": 6.2, "bond_A": 2.131, "bader_charge_e": 2.69}, "O": {"coordination": 3.2, "bond_A": 2.127, "bader_charge_e": -1.36}}, "mean_anion_shifts_from_fluorite_A": {"tetragonal_along_a": 0.32, "polar_along_c": -0.106, "antipolar_along_c": 0.134}}, "gap_eV": {"r²SCAN+rVV10": 2.9, "HSE06": 3.57}}}, "across the cation planes": {"motion": "The threefold oxygens go on through a plane of cations, by the Pbcm structure. That moves charge the opposite way to the other two routes.", "barrier_meV_per_formula_unit": {"r²SCAN+rVV10": 130.1, "r²SCAN": 142.3, "PBEsol": 130.4, "LDA": 125.9, "HSE06": 159.3}, "polarisation_uC_per_cm2": {"r²SCAN+rVV10": 66.2, "r²SCAN": 67.8, "PBEsol": 65.7, "LDA": 65.3}, "steepest_slope_as_a_field_there_and_back_MV_per_cm": {"r²SCAN+rVV10": [13.7, 13.6], "r²SCAN": [14.8, 14.7], "PBEsol": [14.7, 15.3], "LDA": [14.9, 15.1]}, "reversed_state's_energy_meV_per_formula_unit": {"r²SCAN+rVV10": 2.4, "r²SCAN": 2.2, "PBEsol": 1.8, "LDA": 1.8}, "r²SCAN+rVV10": {"anions'_mean_travel_against_the_cations_A": 0.678, "effective_charge_of_an_anion_over_that_travel_e": -2.12, "images": {"charge_switched_uC_per_cm2": [0.0, 7.4, 18.2, 32.3, 48.5, 66.4, 83.9, 100.0, 113.9, 124.9, 132.3], "energy_meV_per_formula_unit": [0.0, 7.4, 32.1, 72.0, 112.5, 129.9, 113.1, 73.6, 34.3, 9.7, 2.4], "largest_force_left_eV_per_A": 0.07}}, "top": {"r²SCAN+rVV10": {"a_b_c_A": [5.285, 4.964, 5.007], "volume_per_cation_site_A3": 32.84, "by_element": {"Sn": {"coordination": 4.7, "bond_A": 2.261, "bader_charge_e": 1.45}, "Hf": {"coordination": 6.1, "bond_A": 2.11, "bader_charge_e": 2.71}, "Zr": {"coordination": 6.1, "bond_A": 2.126, "bader_charge_e": 2.67}, "O": {"coordination": 3.1, "bond_A": 2.11, "bader_charge_e": -1.35}}, "mean_anion_shifts_from_fluorite_A": {"tetragonal_along_a": 0.355, "polar_along_c": 0.606, "antipolar_along_c": 0.608}}, "gap_eV": {"r²SCAN+rVV10": 3.1, "HSE06": 3.76}}}}, "easiest_uniform_route": {"r²SCAN+rVV10": "by the tetragonal structure", "r²SCAN": "by the tetragonal structure", "PBEsol": "by the tetragonal structure or with the layers changing roles (within 2 meV)", "LDA": "by the tetragonal structure or with the layers changing roles (within 2 meV)", "HSE06": "by the tetragonal structure"}, "lowest_free_path_found": {"search": "PET-MAD relaxed 22 paths, towards 3 reversed states. The one that was kept, by its r²SCAN+rVV10 top, began as the route across the cation planes, taken by single rows of oxygen. It has 7 high summits in PET-MAD, of which r²SCAN+rVV10 refined 2.", "barrier_meV_per_formula_unit": {"r²SCAN+rVV10": 35.9, "r²SCAN": 42.0, "PBEsol": 35.6, "LDA": 32.7, "HSE06": 48.8}, "PET-MAD": {"deepest_well_on_the_way_under_both_polar_states_meV_per_formula_unit": 9}, "r²SCAN+rVV10": {"barrier_eV_per_cell": 1.15, "barrier_over_the_lowest_uniform_one": 0.56, "rows_of_oxygen_at_the_top": {"under a fifth of the way": 0, "on their way": 4, "over four fifths of the way": 4}}, "top": {"r²SCAN+rVV10": {"a_b_c_A": [5.25, 4.983, 5.083], "volume_per_cation_site_A3": 33.24, "by_element": {"Sn": {"coordination": 5.0, "bond_A": 2.284, "bader_charge_e": 1.45}, "Hf": {"coordination": 6.5, "bond_A": 2.121, "bader_charge_e": 2.71}, "Zr": {"coordination": 6.6, "bond_A": 2.145, "bader_charge_e": 2.68}, "O": {"coordination": 3.3, "bond_A": 2.134, "bader_charge_e": -1.35}}, "mean_anion_shifts_from_fluorite_A": {"tetragonal_along_a": 0.333, "polar_along_c": 0.746, "antipolar_along_c": 0.733}}, "gap_eV": {"r²SCAN+rVV10": 2.99, "HSE06": 3.66}}}, "changes": {"from": "Hf0.5Zr0.5O2 with Sn on 6.25% of the cation sites, stress-free", "the barrier to uniform reversal by the tetragonal structure, in meV per formula unit": {"r²SCAN+rVV10": 5.8, "r²SCAN": 3.6, "PBEsol": 7.8, "LDA": 9.4, "HSE06": 6.2, "methods_agree_on_the_sign": "yes"}, "the barrier to uniform reversal with the layers changing roles, in meV per formula unit": "Not compared, as the two cases' bands pass by different structures halfway.", "the barrier to uniform reversal across the cation planes, in meV per formula unit": {"r²SCAN+rVV10": -17.8, "r²SCAN": -19.7, "PBEsol": -21.2, "LDA": -21.2, "HSE06": -21.5, "methods_agree_on_the_sign": "yes"}, "the barrier on the lowest free path found, in meV per formula unit": {"r²SCAN+rVV10": -20.5, "PBEsol": -20.4, "LDA": -22.6, "methods_agree_on_the_sign": "yes"}, "the polarisation that reverses by the tetragonal structure, in μC/cm²": {"r²SCAN+rVV10": -8.2, "r²SCAN": -8.1, "PBEsol": -8.0, "LDA": -8.1, "methods_agree_on_the_sign": "yes"}, "the polarisation that reverses across the cation planes, in μC/cm²": {"r²SCAN+rVV10": -2.8, "r²SCAN": -3.0, "PBEsol": -2.9, "LDA": -2.7, "methods_agree_on_the_sign": "yes"}}, "r²SCAN+rVV10_structure_at_the_top_by_the_tetragonal_structure": {"cell_A": [[10.512, 0.0, 0.0], [0.0, 10.144, 0.0], [0.0, 0.0, 10.141]], "fractional_positions": {"Sn": "0.9743 0.9832 0.0034; 0.2762 0.4781 0.2488", "Hf": "0.9939 0.0121 0.5322; 0.0095 0.2531 0.7801; 0.9880 0.5048 0.5201; 0.0071 0.7543 0.2781; 0.2375 0.2549 0.5241; 0.2396 0.7424 0.5167; 0.5145 0.2402 0.2851; 0.5030 0.2539 0.7821; 0.5047 0.5160 0.0198; 0.4870 0.5039 0.5264; 0.5092 0.7422 0.2807; 0.7535 0.0225 0.7762; 0.7351 0.2498 0.0304; 0.7402 0.2479 0.5310; 0.7374 0.7506 0.0352", "Zr": "0.0081 0.2434 0.2697; 0.9885 0.5138 0.0333; 0.0186 0.7442 0.7716; 0.2581 0.0085 0.2757; 0.2591 0.0074 0.7758; 0.2367 0.2439 0.0233; 0.2592 0.5101 0.7812; 0.2409 0.7476 0.0332; 0.4920 0.0090 0.0295; 0.4829 0.0074 0.5308; 0.5087 0.7525 0.7703; 0.7606 0.0040 0.2817; 0.7568 0.5051 0.2819; 0.7642 0.5147 0.7787; 0.7483 0.7548 0.5336", "O": "0.1523 0.1316 0.1619; 0.1048 0.1199 0.4040; 0.1422 0.1208 0.6527; 0.1051 0.1200 0.9080; 0.0786 0.3571 0.1092; 0.1620 0.3667 0.3731; 0.0770 0.3563 0.6165; 0.1686 0.3540 0.8626; 0.1422 0.6194 0.1600; 0.0908 0.6378 0.4168; 0.1461 0.6217 0.6566; 0.1119 0.6159 0.9056; 0.0868 0.8640 0.1236; 0.1683 0.8612 0.3683; 0.0875 0.8616 0.6203; 0.1725 0.8538 0.8675; 0.3963 0.1521 0.1481; 0.3555 0.1330 0.4034; 0.3916 0.1439 0.6529; 0.3546 0.1370 0.8998; 0.4187 0.3775 0.3872; 0.3299 0.4001 0.6266; 0.4078 0.3919 0.8936; 0.4034 0.6514 0.1327; 0.3484 0.6249 0.3861; 0.3960 0.6443 0.6392; 0.3623 0.6418 0.8926; 0.3316 0.9085 0.1140; 0.4174 0.8893 0.3741; 0.3328 0.8956 0.6206; 0.4277 0.9043 0.8662; 0.6448 0.1180 0.1545; 0.6090 0.1087 0.4058; 0.6387 0.1248 0.6553; 0.6025 0.1309 0.9041; 0.5701 0.3640 0.1333; 0.6691 0.3513 0.3763; 0.5805 0.3645 0.6327; 0.6595 0.3796 0.8887; 0.6443 0.6154 0.1494; 0.6006 0.6075 0.3981; 0.6469 0.6244 0.6502; 0.6118 0.6316 0.8990; 0.5817 0.8602 0.1284; 0.6689 0.8504 0.3741; 0.5920 0.8701 0.6280; 0.6821 0.8774 0.8871; 0.8955 0.1289 0.1376; 0.8564 0.1425 0.3967; 0.8916 0.1416 0.6460; 0.8447 0.1669 0.8833; 0.8282 0.3968 0.1188; 0.9185 0.3998 0.3635; 0.8263 0.4014 0.6179; 0.9238 0.4155 0.8626; 0.8911 0.6357 0.1591; 0.8480 0.6348 0.4068; 0.8989 0.6358 0.6525; 0.8625 0.6604 0.9028; 0.8358 0.8805 0.1423; 0.9144 0.8949 0.3885; 0.8450 0.8934 0.6498"}}, "run_times": ["tighter r²SCAN+rVV10 relaxations of the phases in our DFT code, 5 runs (94 atoms): 64 to 164 s each on 8 vCPUs (AMD EPYC, Intel Xeon).", "one route's r²SCAN+rVV10 relaxations and elastic bands in our DFT code, with starts and steps from PET-MAD, 4 runs (94 atoms): 1,067 to 2,381 s each on 8 vCPUs (AMD EPYC, Intel Xeon).", "a search for paths with PET-MAD, and its r²SCAN+rVV10 saddles in our DFT code, 4 runs (94 atoms): 637 to 1,451 s each on 16 vCPUs (AMD EPYC).", "r²SCAN+rVV10 single points in our DFT code, with a search for lower electronic states and Bader charges (94 atoms): 1,404 s on 8 vCPUs (AMD EPYC).", "the phases, bands and saddle relaxed again in r²SCAN, in our DFT code, with steps from PET-MAD (94 atoms): 1,837 s on 8 vCPUs (AMD EPYC).", "tighter r²SCAN relaxations of the phases in our DFT code (94 atoms): 267 s on 8 vCPUs (AMD EPYC).", "r²SCAN single points in our DFT code, with a search for lower electronic states (94 atoms): 589 s on 8 vCPUs (AMD EPYC).", "the phases, bands and saddle relaxed again in PBEsol, in our DFT code, with steps from PET-MAD (94 atoms): 1,439 s on 8 vCPUs (AMD EPYC).", "tighter PBEsol relaxations of the phases in our DFT code (94 atoms): 196 s on 8 vCPUs (AMD EPYC).", "PBEsol single points in our DFT code, with a search for lower electronic states (94 atoms): 163 s on 8 vCPUs (AMD EPYC).", "the phases, bands and saddle relaxed again in LDA, in our DFT code, with steps from PET-MAD (94 atoms): 1,731 s on 8 vCPUs (AMD EPYC).", "tighter LDA relaxations of the phases in our DFT code (94 atoms): 122 s on 8 vCPUs (AMD EPYC).", "LDA single points in our DFT code, with a search for lower electronic states (94 atoms): 133 s on 8 vCPUs (AMD EPYC).", "HSE06 single points in our DFT code, with a search for lower electronic states, 2 runs (94 atoms): 14 to 73 s each on one H100.", "r²SCAN+rVV10 single points in our DFT code, with a search for lower electronic states and Berry phases (94 atoms): 2,763 s on 16 vCPUs (Intel Xeon).", "r²SCAN single points in our DFT code, with a search for lower electronic states and Berry phases (94 atoms): 1,609 s on 8 vCPUs (AMD EPYC).", "PBEsol single points in our DFT code, with a search for lower electronic states and Berry phases (94 atoms): 519 s on 8 vCPUs (AMD EPYC).", "LDA single points in our DFT code, with a search for lower electronic states and Berry phases (94 atoms): 412 s on 8 vCPUs (AMD EPYC)."]}